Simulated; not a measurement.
{"formula": "Pb2SeBr2", "space_group": "R-3m", "property": "one free layer's structure and bands, and the energy to peel it off the crystal", "method": {"name": "r²SCAN+rVV10, with HSE06 for the gap that is marked so", "program": "dft", "known_error": "In our tests its exfoliation energies lay within the wide scatter of measurements for three crystals and 35% under the one measurement for a fourth, the gaps of 11 monolayers were on average a fifth narrower than tunnelling spectra give on a substrate (which itself narrows them), and the ionisation energies of three dichalcogenides were within 0.15 eV of the usual values on a substrate, so that with the narrow gaps their affinities came out 0.4 to 0.6 eV too large, while wide-gap BN's ionisation energy was 1.5 eV too small. Those tests were all without HSE06."}, "notes": ["The layer's other figures leave out spin–orbit coupling.", "The shortest contact between the crystal's layers is Br–Br.", "The layer was relaxed with about 14 Å of vacuum between its images, keeping its symmetry, and wasn't tested for distortions or unstable vibrations. Its cell is converged to about 0.3% by its stress, with any steps made between relaxations in fixed cells.", "The space group and the ground state are the bulk crystal's, as are the sizes of the errors in the later notes, though their warnings about the method hold for the layer too.", "The remaining notes are on the crystal's structure and ground state.", "Without spin–orbit coupling, the gap in r²SCAN+rVV10 of a compound of Pb, Bi or Po can be far wider than the real one, as it is in PbTe and Bi₂Te₃.", "With spin–orbit coupling a gap in r²SCAN+rVV10 is usually too narrow, so it needn't be nearer the real one than the gap without."], "caution": "Some of these results are doubtful; see the notes after them.", "values": {"exfoliation_energy_meV_per_Å2": 12.2, "exfoliation_energy_meV_per_atom": 40, "exfoliation_energy_from_a_better_stacking_meV_per_Å2": 12.4, "layer_band_gap_eV": 1.95, "layer_gap_is_direct": true, "layer_valence_top_at": "Γ", "layer_conduction_bottom_at": "Γ", "layer_band_gap_hse06_eV": 2.23, "layer_band_gap_with_spin_orbit_eV": 1.4, "layer_ionisation_energy_eV": 6.6, "layer_electron_affinity_eV": 4.66, "layer_magnetic_order": "none", "layer_thickness_between_outermost_nuclei_Å": 6.97, "layer_strain_when_freed_percent": -0.2, "layer_spacing_in_the_crystal_Å": 9.87, "shortest_contact_between_layers_Å": 3.86}, "structure": {"free_layer": {"layer_group_in_its_standard_setting": "p-3m1", "cell": {"a": 4.354, "b": 4.354, "gamma": 120.0}, "columns": ["element", "x", "y", "height_Å"], "atoms": [["Pb", 0.6667, 0.3333, -1.785], ["Pb", 0.3333, 0.6667, 1.785], ["Se", 0.0, 0.0, 0.0], ["Br", 0.3333, 0.6667, -3.487], ["Br", 0.6667, 0.3333, 3.487]], "relaxed_in": "r²SCAN+rVV10"}, "bulk_crystal": {"cell": {"a": 4.362, "c": 29.621}, "sites": [["Pb", "6c", 0, 0, 0.3934], ["Se", "3a", 0, 0, 0], ["Br", "6c", 0, 0, 0.2161]], "relaxed_in": "r²SCAN+rVV10", "starting_structure": "a calculated one from the Alexandria database"}}, "ground_state": {"method": "r²SCAN+rVV10", "program": "dft", "energy_above_hull_meV_per_atom": 34, "magnetic_order": "none"}, "notes_on_the_results": {"notes": ["By an estimate from runs of rigid layers, the crystal would gain 0.2 meV/Å² by sliding its layers to another stacking.", "Where the edges lie is less sure than the gap, since other valleys may come close.", "In HSE06, by the DFT code, at the same positions and without spin–orbit coupling, the layer's gap is 2.23 eV, direct or nearly so. The crystal's gap in HSE06 is 2.00 eV.", "In the DFT code's r²SCAN+rVV10, the layer's gap is 1.40 eV with spin–orbit coupling and 1.95 eV without."]}, "run_times": {"this_property": ["r²SCAN+rVV10 single point, 7 runs (5 atoms): from 4 s to 15 s (both of those: 108 k-points) on 4 vCPUs, summing to 51 s.", "r²SCAN+rVV10 relaxation in a fixed cell, 3 runs (5 atoms, 36 k-points, cell with vacuum): from 9 s to 19 s (both of those: 4 steps) on 4 vCPUs, summing to 38 s.", "r²SCAN+rVV10 single point with band energies, 4 runs (5 atoms, 36 k-points, cell with vacuum): from 8 s (bands at 8 k-points) to 11 s (bands at 32 k-points) on 4 vCPUs (Intel Xeon), summing to 37 s.", "HSE06 single point with band energies, 2 runs (5 atoms, bands at 4 k-points): 11 s (64 k-points) and 21 s (36 k-points, cell with vacuum) on 16 vCPUs (AMD EPYC).", "r²SCAN+rVV10+SOC single point with band energies (5 atoms, 25 k-points, bands at 8 k-points, cell with vacuum): 9 s on 4 vCPUs (AMD EPYC).", "r²SCAN+rVV10+SOC single point with band energies (5 atoms, 25 k-points, with a search for the band edges over many further k-points, cell with vacuum): 5 s on 16 vCPUs (AMD EPYC).", "Together these used 19 vCPU-minutes."]}}